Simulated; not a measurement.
{"material": "amorphous Sc₂O₃", "defect": "Hf in place of Sc", "method": "These results are calculated by density functional theory, in the hybrid HSE06 unless a key names another functional. The film is modelled by 6 periodic cells, with no surface, which were chosen from 11 for a low energy and a wide gap. First the learned potential PET-MAD-S 1.6 quenched them from the melt at about 300 K/ps, with springs to keep hot anions from pairing. r²SCAN then aged each by keeping whichever of over 100 local disturbances lowered it, and r²SCAN+rVV10 relaxed it to zero stress. Plain r²SCAN then relaxed its atoms once more. Each site is a random Sc atom of a cell. The film only relaxes about the defect, and isn't melted or annealed with it, so an impurity that was there during growth may be bonded otherwise. Our plane-wave PAW DFT code relaxed each charge at fixed volume and spin, first in r²SCAN (500 eV) from distorted starts and from the neighbouring charges' structures, and then in HSE06 (450 eV) from the best of those, at Γ. Spin–orbit coupling and zero-point motion are left out. Charged cells have Kumagai and Oba's correction, and vertical levels that of Gake et al., both in our own code, with the film's dielectric constants from perturbation theory in r²SCAN, at Γ in one to three of its cells.", "known_error": "In our tests, mostly on vacancies, H and main-group guests in oxides and nitrides, a site's thermodynamic level in HSE06 moved by 0.05 eV in VASP at the same structures (root mean square), by 0.2 in a cell four times as large, and by 0.2 with 60% more starts, which moved a mean of six sites by 0.1. Most hardly moved, and a few by 1 eV or more. Those starts moved HSE06's vertical levels by 0.4 eV, and formation energies in both HSE06 and r²SCAN by 0.2, apart from two sites in Si₃N₄. Where we compared them, HSE06's gaps of such cells lay from about 1.5 eV under measured ones (SiO₂ and AlN) to about 1 over (Nb₂O₅), so whether a level near an edge is in a real film's gap isn't settled.", "check_against_measurements": "In HSE06, eleven vertical levels in amorphous oxides were 0.9 eV from measured absorption, photoemission and detrapping energies (root mean square), which misses our bar of 0.6, though an absorption also has the attraction that these leave out. The error in a change was 1.2 eV, against 2.1 for predicting none. HSE06's thermodynamic levels in two silicate glasses failed against redox potentials in melts: under 80% of pairs were in order, and changes were worse than predicting none. A melt compensates each charge and these cells don't, and the errors follow the defect's charge, by about 1 eV for each unit.", "definitions": "A level is the Fermi level at which two relaxed charges are equal in energy, whatever barrier lies between them. A vertical level keeps the atoms of its first charge, and has no attraction between electron and hole. Each method's edges are its own highest filled and lowest empty levels of the same cell with nothing added. They can be tail states, and they and the film's own traps can lie on the miscoordinated atoms that a fast quench leaves. U is the level at which a charge gains an electron less that at which it loses one. It is given only at sites where every carrier is on or beside the defect, and the spin on the Hf changes in both steps with no bond between anions made or broken, so its mean needn't be the difference of the mean levels. A carrier counts as spread if under about half of it lies in a sphere of 15 atoms' volume. So small a cell can't hold a shallow, hydrogen-like state. A state with no unpaired electron is spin-restricted. Each method has its own state of each charge, which is the lowest that it found, except that one with a spread carrier has to be 0.7 eV lower to count, and one with a carrier trapped elsewhere 0.5 eV. Charges that weren't tried can be lower, as the film itself can trap further carriers. A bond is any contact within 0.45 Å of the covalent radii's sum that no third atom bridges at over 80°. Formation energies have the Fermi level at the method's own valence edge, and exchange atoms with hcp Hf and hcp Sc. They leave out what the glass itself gained, where undoing the defect shows a gain. If the Hf held all the change, its formal valence would be the charge plus 3. An atom's spin or share is that in its Voronoi cell.", "charges_tried": ["+1", "0", "−1"], "site": "5 of 6", "place_angstrom": [5.48, 7.33, 7.62], "bonds_of_the_Sc_that_was_there_in_r2scan": "O at 2.04, O at 2.05, O at 2.07, O at 2.11, O at 2.21, O at 2.39 Å", "the_host_cells_atoms_by_number_of_bonds_in_r2scan": {"O": {"3": 8, "4": 53, "5": 2}, "Sc": {"5": 11, "6": 26, "7": 5}}, "structure_before_relaxing_made_from_the_r2scan_host": {"lattice_angstrom": [[10.518, -0.123, 0.108], [-0.118, 10.982, 0.083], [0.105, 0.084, 10.846]], "positions_angstrom": {"O1": [6.5, -0.03, 3.46], "O2": [6.84, 2.67, 5.05], "O3": [3.23, 4.29, 2.77], "O4": [3.95, -0.95, 3.33], "O5": [5.04, 7.86, 0.3], "O6": [5.99, 0.11, 6.39], "O7": [1.18, 1.28, 5.27], "O8": [9.23, 2.09, 10.16], "O9": [8.89, 8.97, 6.63], "O10": [5.4, 5.91, -1.46], "O11": [10.9, 10.58, 10.19], "O12": [6.25, -0.32, 0.74], "O13": [9.0, -0.37, 1.39], "O14": [6.27, 8.39, 5.98], "O15": [8.16, 3.49, 7.5], "O16": [5.26, 9.25, 8.31], "O17": [3.16, 1.71, 8.37], "O18": [5.86, 2.42, 2.44], "O19": [6.55, 3.13, 10.33], "O20": [8.63, 0.66, 7.03], "O21": [10.67, 5.75, 2.15], "O22": [0.53, 10.8, 7.45], "O23": [5.48, 3.18, 7.77], "O24": [0.5, 2.74, 8.07], "O25": [7.52, 6.22, 3.82], "O26": [0.6, 2.98, 2.21], "O27": [2.74, 4.35, 7.74], "O28": [1.46, 2.12, 10.8], "O29": [7.48, 7.95, 8.78], "O30": [11.72, 0.1, 1.99], "O31": [9.42, 0.78, 4.06], "O32": [5.35, 4.83, 4.64], "O33": [3.49, 9.95, 0.95], "O34": [5.79, 8.33, 3.07], "O35": [3.35, 1.62, 3.09], "O36": [3.02, 10.1, 9.26], "O37": [5.55, 5.5, 1.45], "O38": [8.7, 8.67, 3.5], "O39": [9.23, 3.96, 4.58], "O40": [8.34, 5.58, 9.3], "O41": [8.46, 2.61, 1.83], "O42": [0.13, 5.57, 7.64], "O43": [3.38, 10.1, 5.92], "O44": [1.27, 3.91, 5.24], "O45": [11.55, 6.57, 4.77], "O46": [8.19, 5.34, 1.13], "O47": [3.52, 7.18, 3.81], "O48": [-0.1, 8.02, 9.47], "O49": [8.73, 6.26, 6.18], "O50": [6.28, 5.56, 6.9], "O51": [2.6, 6.85, 1.38], "O52": [7.87, 8.06, 0.92], "O53": [2.52, 6.78, 9.68], "O54": [5.7, 11.73, 9.17], "O55": [8.25, 10.55, 9.48], "O56": [1.39, 8.05, 7.1], "O57": [3.48, 4.03, 10.62], "O58": [3.83, 2.79, 5.69], "O59": [3.76, 6.68, 6.73], "O60": [0.93, 9.63, 4.45], "O61": [-0.04, 8.36, 1.3], "O62": [3.76, 12.43, 0.53], "O63": [0.44, 4.79, 10.35], "Sc64": [4.93, 9.73, 10.27], "Sc65": [2.27, 8.16, 5.33], "Sc66": [4.77, 0.51, 2.03], "Sc67": [1.0, 6.9, 11.03], "Sc68": [4.08, 6.03, 10.86], "Sc69": [-0.15, 9.83, 2.69], "Sc70": [2.46, 0.13, 4.19], "Sc71": [1.27, 9.39, 8.56], "Sc72": [10.0, 0.84, 8.66], "Sc73": [1.88, 3.52, 9.44], "Sc74": [7.03, 6.83, 10.56], "Sc75": [2.06, 2.59, 6.62], "Sc76": [2.07, 5.88, 3.12], "Sc77": [4.53, 3.13, 3.89], "Sc78": [4.14, 10.96, 7.67], "Sc79": [3.9, 8.4, 2.1], "Sc80": [8.91, 6.89, 2.31], "Sc81": [9.2, 7.08, 8.05], "Sc82": [5.51, 6.31, 3.33], "Sc83": [9.27, 9.21, -0.13], "Sc84": [2.1, 6.3, 7.84], "Sc85": [7.44, 4.71, 5.33], "Sc86": [7.19, 9.55, 2.24], "Sc87": [7.39, 1.07, 10.39], "Sc88": [6.74, 4.52, 8.58], "Sc89": [9.63, 4.0, 8.81], "Sc90": [10.09, -0.31, 5.8], "Sc91": [7.99, 7.82, 5.19], "Sc92": [4.67, 2.43, 9.55], "Sc93": [4.44, 4.57, 6.56], "Sc94": [2.24, 11.23, 10.89], "Sc95": [7.3, 9.84, 7.71], "Sc96": [10.63, 2.53, 4.25], "Sc97": [6.94, 1.9, 6.86], "Sc98": [2.62, 2.8, 1.51], "Sc99": [7.62, 1.66, 3.51], "Sc100": [6.74, 3.82, 1.28], "Sc101": [9.84, 4.16, 1.33], "Sc102": [5.27, 9.84, 4.9], "Sc103": [-0.06, 5.33, 5.59], "Sc104": [-0.33, 1.41, 0.99], "Hf105": [5.48, 7.33, 7.62]}}, "gap_in_hse06_ev": 5.32, "gap_in_r2scan_ev": 4.04, "levels": [{"charges": "+1/0", "above_valence_edge_in_hse06_ev": 4.74, "below_conduction_edge_in_hse06_ev": 0.59, "above_valence_edge_in_r2scan_ev": 3.84, "notes_on_hse06": ["Here a carrier lies mainly on the film's atoms beyond the defect's first neighbours at charge 0, in a trap that the film has anyway or that the defect made."]}, {"charges": "0/−1", "above_valence_edge_in_hse06_ev": 5.08, "below_conduction_edge_in_hse06_ev": 0.24, "above_valence_edge_in_r2scan_ev": 4.13, "notes_on_hse06": ["Here a carrier lies mainly on the film's atoms beyond the defect's first neighbours at charge 0 and −1, in a trap that the film has anyway or that the defect made."]}], "states_in_hse06": [{"charge": "+1", "unpaired_electrons": 0, "lowest_of_the_charges_tried_at_fermi_levels": "below 4.74 eV", "formation_energy_in_r2scan_ev": -2.51, "correction_included_in_hse06_ev": 0.25, "bonds_of_the_added_Hf": "O at 2.01, O at 2.04, O at 2.08, O at 2.09, O at 2.16, O at 2.20 Å", "unpaired_electrons_tried_in_either_method": [0], "starts": {"HSE06": 1, "r²SCAN": 6}, "largest_force_ev_per_angstrom": 0.013}, {"charge": "0", "unpaired_electrons": 1, "carriers": "some trapped elsewhere in the film", "lowest_of_the_charges_tried_at_fermi_levels": "above 4.74 eV and below 5.08 eV", "formation_energy_in_r2scan_ev": 1.33, "bonds_of_the_added_Hf": "O at 2.04, O at 2.04, O at 2.07, O at 2.10, O at 2.13, O at 2.15 Å", "atoms_with_most_spin": [{"atom": "Sc74", "spin": 0.37, "from_the_added_atom_angstrom": 3.5, "bonds": "O at 2.06, O at 2.15, O at 2.28, O at 2.28, O at 2.29, O at 2.31, O at 2.56 Å"}, {"atom": "Sc100", "spin": 0.19, "from_the_added_atom_angstrom": 5.7, "bonds": "O at 2.01, O at 2.06, O at 2.08, O at 2.12, O at 2.20 Å"}, {"atom": "Sc88", "spin": 0.12, "from_the_added_atom_angstrom": 3.2, "bonds": "O at 2.03, O at 2.05, O at 2.08, O at 2.10, O at 2.12, O at 2.19 Å"}], "unpaired_electrons_tried_in_either_method": [1], "starts": {"HSE06": 2, "r²SCAN": 7}, "largest_force_ev_per_angstrom": 0.023, "relaxed_positions_of_atoms_that_moved_over_0.15_angstrom": {"O9": [8.84, 9.11, 6.5], "O29": [7.43, 7.88, 8.55], "Sc74": [6.94, 6.66, 10.76], "Sc88": [6.74, 4.47, 8.73]}}, {"charge": "−1", "unpaired_electrons": 2, "carriers": "some trapped elsewhere in the film", "lowest_of_the_charges_tried_at_fermi_levels": "above 5.08 eV", "formation_energy_in_r2scan_ev": 5.46, "correction_included_in_hse06_ev": -0.03, "bonds_of_the_added_Hf": "O at 2.03, O at 2.04, O at 2.08, O at 2.10, O at 2.11, O at 2.16 Å", "atoms_with_most_spin": [{"atom": "Sc74", "spin": 0.37, "from_the_added_atom_angstrom": 3.4, "bonds": "O at 2.07, O at 2.13, O at 2.24, O at 2.29, O at 2.30, O at 2.30, O at 2.50 Å"}, {"atom": "Sc82", "spin": 0.32, "from_the_added_atom_angstrom": 4.5, "bonds": "O at 2.03, O at 2.07, O at 2.10, O at 2.14, O at 2.30 Å"}, {"atom": "Sc79", "spin": 0.31, "from_the_added_atom_angstrom": 5.7, "bonds": "O at 2.02, O at 2.12, O at 2.14, O at 2.16, O at 2.17, O at 2.24 Å"}, {"atom": "Sc100", "spin": 0.19, "from_the_added_atom_angstrom": 5.7, "bonds": "O at 2.01, O at 2.04, O at 2.07, O at 2.08, O at 2.21 Å"}], "other_minima": [{"uncorrected_energy_over_this_in_hse06_ev": 0.19, "unpaired_electrons": 0}], "unpaired_electrons_tried_in_either_method": [0, 2], "starts": {"HSE06": 4, "r²SCAN": 12}, "largest_force_ev_per_angstrom": 0.029, "relaxed_positions_of_atoms_that_moved_over_0.15_angstrom": {"O9": [8.85, 9.09, 6.5], "O29": [7.43, 7.9, 8.58], "O47": [3.43, 7.3, 3.9], "O59": [3.84, 6.62, 6.85], "Sc65": [2.19, 8.29, 5.31], "Sc70": [2.34, 0.22, 3.94], "Sc74": [6.97, 6.67, 10.71]}}]}